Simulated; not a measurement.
{"formula": "Sr2Ni3CuSi2", "space_group": "P3m1", "property": "phonon-limited electrical resistivity", "method": {"name": "Harmonic phonons and their coupling to the electrons by linear response in r²SCAN, without spin–orbit coupling, and then the Boltzmann equation, whose result our own script scales to the converged plasma energy", "program": "dft", "known_error": "In our tests it gave 0.35 to 1.6 times the measured resistivities of 37 compounds, and typically 0.85 times."}, "notes": ["The mesh of phonons stands for a supercell 12 Å wide. The electrons' smearing of 0.4 eV, with which the phonons were calculated, can hide a weak charge-density wave. For the sums over the Fermi surface, the phonons and their coupling were interpolated onto a much denser mesh.", "The resistivity that is given without an axis is the inverse of the conductivity's mean over directions, the mean free path is a mean too, and the plasma energy a root mean square.", "The wire is a square one along the best of three directions at right angles, whose walls scatter every electron diffusely. Wires in other directions may differ: in our two tests on cubic metals, they gave up to 7% more in NiAl, and about twice as much in ReO₃.", "In our tests on 20 superconductors, λ in r²SCAN was typically 1.5 times the value inferred from experiment."], "caution": "Some of these results are doubtful; see the notes after them.", "structure": {"cell": {"a": 4.034, "c": 10.536}, "sites": [["Sr", "1a", 0, 0, 0], ["Sr", "1b", "1/3", "2/3", 0.4933], ["Ni", "1a", 0, 0, 0.2774], ["Ni", "1a", 0, 0, 0.716], ["Ni", "1b", "1/3", "2/3", 0.211], ["Cu", "1b", "1/3", "2/3", 0.782], ["Si", "1c", "2/3", "1/3", 0.2446], ["Si", "1c", "2/3", "1/3", 0.7347]], "relaxed_in": "r²SCAN", "starting_structure": "a calculated one from the Open Quantum Materials Database"}, "values": {"resistivity_300K_microohm_cm": 11, "resistivity_by_axis_300K_microohm_cm": {"a": 7.2, "c": 410}, "resistivity_rise_300K_percent_per_K": 0.37, "resistivity_77K_microohm_cm": 1.5, "resistivity_of_8nm_wire_along_best_of_three_axes_300K_microohm_cm": 13, "current_weighted_mean_free_path_300K_nm": 12, "drude_lifetime_300K_fs": 17, "electronic_thermal_conductivity_by_wiedemann_franz_300K_W_per_m_K": 68, "plasma_energy_eV": 5.2, "plasma_energy_by_axis_eV": {"a": 6.4, "c": 0.81}, "root_mean_square_fermi_speed_1e6_m_per_s": 0.67, "states_of_both_spins_at_fermi_level_per_eV_per_atom": 0.43, "electron_phonon_coupling_lambda": 0.27, "transport_electron_phonon_coupling": 0.28, "phonon_energy_below_which_half_of_the_transport_coupling_lies_meV": 20, "phonon_energy_below_which_half_of_the_resistivity_at_77K_lies_meV": 16}, "ground_state": {"method": "r²SCAN", "program": "dft", "energy_above_hull_meV_per_atom": 8, "magnetic_order": "none"}, "notes_on_the_results": {"notes": ["The density of states is averaged over much less than 0.1 eV, and a mean over that range differs from it.", "In μΩ cm, the resistivity is 1207 times the transport coupling, λ_tr, over the square of the plasma energy in eV, times 0.94 for how fully 300 K excites the phonons, and times 0.94 for the rest: the current favours the states that scatter least, and the bands change within kT of the Fermi level. The rise with temperature and the value at 77 K are by Ziman's formula, which at 77 K lay 10 to 80% above the full Boltzmann equation in our tests.", "The mean free path isn't scaled to the converged plasma energy, and its convergence with the mesh for the Fermi surface wasn't checked. With an eighth of the points on the mesh for the Fermi surface, the resistivity comes out within 1%, and the wire's differs by under 1%. The full mesh's density of states is within 3% of the converged one. The phonons' own mesh wasn't refined. The phonons were calculated directly at none of the wavevectors that would double the primitive cell, so an instability there could be missed."]}, "run_times": {"this_property": ["r²SCAN single point, 2 runs (8 atoms): 9 s (72 k-points) and 25 s (576 k-points) on 4 vCPUs (Intel Xeon).", "r²SCAN relaxation (8 atoms, 243 k-points, 5 steps): 23 s on 4 vCPUs (Intel Xeon).", "r²SCAN relaxation (8 atoms, 576 k-points, 5 steps): 17 s on 16 vCPUs (Intel Xeon).", "r²SCAN DFPT electron–phonon coupling with its ground state, Boltzmann resistivity and Eliashberg equations (8 atoms, 243 k-points, 9-point q-mesh, 4,608-point fine k- and q-mesh): 25 min on 60 vCPUs (Intel Xeon).", "Together these used 25 vCPU-hours."]}}